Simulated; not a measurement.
{"formula": "Bi2GeTe4", "space_group": "R-3m", "property": "point defect", "of": {"defect": "Te vacancy", "site": ["Te", "6c", 0, 0, 0.1308]}, "method": {"name": "DD-RSH-CAM supercell at one k-point, with the atoms held where r²SCAN+rVV10 left them after a search in PBEsol, and corrected for its size", "program": "VASP 6.6.1, with our DFT code for the band gap and the permittivities, and pydefect 0.10.1 for the correction", "known_error": "Seven anion vacancies' levels were 0.2 eV from measured ones on average."}, "notes": ["Charges from +2 to −2 were calculated, in a supercell of 49 atoms whose images lie 11.5 Å apart. There, at one mean-value k-point, away from Γ, VASP relaxed 16 defect structures with PBEsol, and then, with r²SCAN+rVV10, the best at each charge that the defect held. A relaxation stops, often at its first step in the second functional, once it is predicted to gain under 4 meV more in the first or 8 meV in the second, and that gain is counted. One that runs out of steps may have up to 50 meV left. The size correction (after Kumagai and Oba) uses a static permittivity of 32 to over 200 by axis. Of two sites it is on the one that is lowest at a charge of +2, by 0.25 eV in PBEsol. Its other charges were started only there, and on another site its levels may differ.", "Only the nearest neighbours are listed, so longer bonds may be left out.", "The remaining notes are on the crystal's structure and ground state.", "Without spin–orbit coupling, the gap in r²SCAN+rVV10 of a compound of Pb, Bi or Po can be far wider than the real one, as it is in PbTe and Bi₂Te₃.", "With spin–orbit coupling a gap in r²SCAN+rVV10 is usually too narrow, so it needn't be nearer the real one than the gap without."], "caution": "Some of these results are doubtful; see the notes after them.", "values": {"host_band_gap_eV": 0.85, "stable_charges": [2, -2], "transition_levels": [{"charges": "+2/-2", "above_valence_band_eV": 0.51, "below_conduction_band_eV": 0.34}]}, "structure": {"cell": {"a": 4.335, "c": 41.922}, "sites": [["Bi", "6c", 0, 0, 0.4225], ["Ge", "3a", 0, 0, 0], ["Te", "6c", 0, 0, 0.1308], ["Te", "6c", 0, 0, 0.294]], "relaxed_in": "r²SCAN+rVV10", "starting_structure": "a calculated one from the Materials Project"}, "ground_state": {"method": "r²SCAN+rVV10", "program": "our DFT code", "energy_above_hull_meV_per_atom": 22, "magnetic_order": "none"}, "notes_on_the_results": {"notes": ["VASP then ran DD-RSH-CAM on five of the defect's structures and on the perfect cell, with the atoms held. Those are the states that were stable in r²SCAN or might become so, and the hybrid hasn't tested any other charge. The valence-band top is the perfect cell's highest level, moved by r²SCAN's step from its k-point to the true top, and the gap of 0.9 eV is DD-RSH-CAM's by our DFT code. Spin–orbit coupling is left out, and may narrow that gap by up to about 1 eV. DD-RSH-CAM's share of exact exchange falls from 100% at short range to 3% at long range, which is the inverse of the crystal's electronic permittivity, and is half way between at 0.4 Å.", "As the Fermi level rises through the gap, the defect's charge goes from +2 to −2. (+2/−2) lies 0.51 eV above the valence-band top and 0.34 eV below the conduction-band bottom. It takes more than one electron at once (negative U), and there the charge +1 lies 0.23 eV higher, 0 lies 0.10 eV higher and −1 lies 0.22 eV higher.", "Counting from the valence-band top, the study from r²SCAN+rVV10's energies, in HSE06's gap of 1.0 eV, has (+2/−2) at 0.54 eV. That puts (+2/−2) 0.46 eV below HSE06's conduction-band bottom.", "At a charge of +2, its 3 nearest Bi (at first 3.05 Å away) move about 0.25 Å outwards. At a charge of −2, one Bi atom nearby moves 1.3 Å towards the site, and then has 4 Te at 3.06 to 3.63 Å and 2 Bi at 3.13 to 3.29 Å.", "Not every starting structure settled in the search for a distortion that traps an electron at a charge of +2, so a lower state at a charge of +1 may have been missed."]}, "run_times": {"this_property": ["Our DFT code, r²SCAN DFPT permittivity and Born charges with their ground state (7 atoms, 98 k-points, 784-point k-mesh for the density and further k-points of its own for the field's response): 2.7 min on 16 vCPUs (AMD EPYC).", "Our DFT code, RPA@r²SCAN dielectric matrix at one q-point with its ground state (7 atoms, 4 k-points, 949 empty bands, 150 eV screening cutoff): 13 s on 16 vCPUs (AMD EPYC).", "Our DFT code, DD-RSH-CAM single point (7 atoms, 100 k-points): 92 s on 16 vCPUs (AMD EPYC).", "Our DFT code, DD-RSH-CAM's screened stand-in single point with band energies (7 atoms, 100 k-points, bands at 9 k-points): 2.8 min on 16 vCPUs (AMD EPYC).", "Our DFT code, r²SCAN single point, 2 runs (7 atoms): 5 s (49 k-points) and 6 s (196 k-points) on 4 vCPUs.", "Our DFT code, r²SCAN single point with band energies, 4 runs (7 atoms): from 6 s (49 k-points, bands at 42 k-points) to 17 s (49 k-points, bands at 24 k-points) on 4 vCPUs (Intel Xeon), summing to 42 s.", "Our DFT code, HSE06 single point with band energies (7 atoms, 100 k-points, bands at 6 k-points): 2.0 min on 16 vCPUs (Intel Xeon 6975P-C).", "Our DFT code, r²SCAN DFPT Γ-point phonons, permittivity and Born charges with their ground state (7 atoms, 98 k-points, 784-point k-mesh for the density and further k-points of its own for the field's response): 7.8 min on 4 vCPUs (Intel Xeon 6975P-C).", "Our DFT code, r²SCAN DFPT Γ-point phonons with their ground state (7 atoms, 432 k-points): 5 s on one H100 GPU.", "pydefect, finite-size charge corrections, 20 runs: 2 to 4 s each on 4 vCPUs, summing to 56 s.", "Its runs, timed or not, include those on the perfect crystal, and the semilocal search for the defect's structures."]}}